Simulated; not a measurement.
{"formula": "NaNpSnBr6", "space_group": "P-31c", "property": "magnetic ordering temperature, exchange couplings and magnons", "method": {"name": "r²SCAN+U (U = 1 eV on Np) fit to collinear orders' energies, with a classical Monte Carlo", "program": "The DFT code and UppASD 6.0.2", "known_error": "Our tests had too few crystals with such spins to give its error."}, "notes": ["These values belong to the calculated collinear order, which may well not be the real one, and another order would have others.", "The couplings are from the energies of collinear orders, with the relaxed crystal held. 9 runs were made, in cells of up to 36 atoms. The k-meshes have 9 to 18 points.", "The Curie–Weiss temperature is much rougher than an ordering temperature, and can have the wrong sign where couplings compete.", "With the same couplings, quantum spins S would have mean-field and Curie–Weiss temperatures (S + 1)/S times as large as these classical ones.", "With a U the couplings and magnons may still be too strong. Classical spins order too low, which can hide that in the temperature.", "The remaining notes are on the crystal's structure and ground state.", "The ground state's moments on neptunium are the spins alone, without the orbital moments that spin–orbit coupling brings. The real moments on neptunium, and their order, may be quite different, or they may vanish.", "With spin–orbit coupling a gap in r²SCAN+U is usually too narrow, so it needn't be nearer the real one than the gap without.", "r²SCAN+U can choose the wrong magnetic order, or give one to a crystal that really has none."], "caution": "Some of these results are doubtful; see the notes after them.", "values": {"curie_temperature_K": null}, "structure": {"cell": {"a": 7.344, "c": 13.192}, "sites": [["Na", "2c", "1/3", "2/3", 0.25], ["Np", "2d", "2/3", "1/3", 0.25], ["Sn", "2b", 0, 0, 0], ["Br", "12i", 0.0052, 0.3448, 0.6239]], "relaxed_in": "r²SCAN+U (U = 1 eV on Np)", "starting_structure": "a calculated one from the Alexandria database"}, "ground_state": {"method": "r²SCAN+U", "program": "dft", "energy_above_hull_meV_per_atom": 42, "magnetic_order": "ferromagnetic", "kind_of_order_is_decided_in_this_method": false}, "notes_on_the_results": {"notes": ["The fit is too poor for any of the figures below to be given as a value. Such a misfit comes from couplings of more than two spins, from orbitals that are filled differently in different orders, or from longer couplings than could be fitted.", "They are fitted to E = −Σ J e·e over pairs of unit vectors, so a positive J favours parallel spins. There are 2 couplings, out to 7.8 Å, which take in those of longer bonds. Of the couplings, 1 is too small to tell from none, and taken as none. The fit misses the energies by 0.06 meV per spin, where those energies span 0.28 meV per spin. The spins are Np 4.0 μB, by the orders' net moments. Spin–orbit coupling is left out, and the functional describes the f moments of Np badly, so what follows may be far from the truth.", "The chief couplings in meV, each with the first atom's number of such neighbours: Np–Np +0.04 (6 at 7.84 Å).", "All of one atom's couplings add up to: Np +0.25 meV.", "In the model this order is stable against every small turn, so no spiral, canting or other order lies lower.", "In a classical Monte Carlo (UppASD) it orders at 0.70 K, against 0.97 K in mean field. The Curie–Weiss temperature is +0.97 K for these classical spins.", "Magnons, by UppASD's linear spin-wave theory without anisotropy: their band is 0.25 meV wide, and the stiffness D of ħω = Dq² is 0.95 meV Å², the geometric mean of three principal values that run from 0.56 to 2.7. That is an exchange stiffness A of 0.00 pJ/m.", "The remaining notes are on the crystal's structure and ground state.", "The magnetic order is undecided, since the lowest states are too close to rank with confidence. The spins lie 7.3 Å or more apart and hardly couple, so they would be paramagnetic at all but the lowest temperatures.", "The gap depends on the order: in r²SCAN+U and on the same k-points, another state, with opposed spins and no net moment, has a gap that is 0.11 eV wider."]}, "run_times": {"this_property": ["r²SCAN+U single point, 2 runs (18 atoms, 18 k-points, spin-polarised): 92 s to 1.8 min each on 4 vCPUs (Intel Xeon).", "r²SCAN+U single point, 7 runs (36 atoms, spin-polarised): from 50 s to 72 s (both of those: 9 k-points) on 16 vCPUs (Intel Xeon), summing to 7.3 min.", "UppASD, classical Heisenberg Monte Carlo temperature scan with the model's ground state and spin waves (2 spins and 6 couplings per cell, supercells of some thousands of spins): 18 s on 16 vCPUs (AMD EPYC).", "Together these used 2.3 vCPU-hours."]}}